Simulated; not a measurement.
{"property": "adsorption energy", "adsorbate": "WCl5", "adsorbate_name": "tungsten pentachloride", "adsorbate_formula": "Cl5W", "surface": "a free monolayer of WSe₂", "series": ["Adsorption of compounds of W on a free monolayer of WSe₂, changing the ligands", "Adsorption of the compounds MCl5 on a free monolayer of WSe₂, changing the central atom M", "Adsorption of WCl5 on layered materials, changing the material"], "definition": "The energy of the slab with one adsorbate, less those of the relaxed clean slab and the free adsorbate, so that a negative one means binding. It has no zero-point, thermal or spin–orbit term.", "method": "Plane-wave PAW DFT, with a dipole correction and Gaussian smearing of 0.01 eV, extrapolated to none. r²SCAN+rVV10 relaxed the slabs at a cutoff of 570 eV with a shifted 2×2 mesh. rev-vdW-DF2, RPBE-D3 and HSE06-D3 are self-consistent single points on those structures, at 510 eV. D3 is the dftd3 library's, with zero damping for RPBE and Becke–Johnson damping for HSE06. The free adsorbate is in a box, at Γ. The DFT code's cutoffs are the middle of a smooth edge, and its single points have its search for lower electronic states. Its runs with the adsorbate are spin-polarised, with the total moment held. This state may have a partly filled band, so it and the clean slab also had single points with a shifted 4×4 mesh. Those move its energy in r²SCAN+rVV10 only by 0.00 eV, and the first mesh's values are kept.", "slab": "The sheet has the bulk crystal's lattice, and one atom is held so that it can't drift. Its cell has 32 Se and 16 W, and one adsorbate on one side, which is 0.66 per nm².", "search": "The learned potential PET-MAD with D3 and another learned potential proposed poses from 208 starts and 48 further moves. DFT took a few steps in 11 trials, and went on to relax 5. The search was for the whole molecule, and didn't look for its reactions, whose products may lie much lower. Starts were put in contact, so a barrier may lie between the gas and a structure here.", "known_errors": "Against 9 measured energies of hydrocarbons, N₂ and CO on graphite or graphene, r²SCAN+rVV10 passed our check. It missed them by 0.01 eV on average (3% of their mean), and changes between like cases by 0.02 eV (7%). The other methods' errors in the energies were 6% in rev-vdW-DF2 and 6% in RPBE-D3. None of those adsorbates had Cl or W, so this case counts as unchecked. In 76 adsorptions of molecules on silicon and, less often, its oxide and nitride, mostly weak ones, the mean differences from our values corrected to CCSD(T) were 8% (0.05 eV) for r²SCAN+rVV10, 10% for rev-vdW-DF2, 12% for ωB97M-V, 15% for RPBE-D3 and 17% for HSE06-D3. In 70 random cases, two searches that were at least as thorough as this one differed by over 0.05 eV in five (by up to 1.2 eV, or about 50%), and in a sixth only one of them found a minimum with the molecule whole. So a lower structure is missed in a few per cent or more. In 25 cases, 1.3 to 2 times the area moved the energy by 0.02 eV on average (1%), and 0.19 at most. In 27 cases on nine crystalline faces, a slab half as thick again moved it by 0.01 eV on average (1%) and 0.08 at most, but on rutile TiO₂(110) the thickness moved it by up to 0.3 eV (12%).", "doubts": ["Some of these results are doubtful; see the notes after them."], "adsorption_energy_eV": {"r²SCAN+rVV10": -0.49, "rev-vdW-DF2": -0.45, "RPBE-D3": -0.62, "HSE06-D3": -0.87}, "agreement": "The 4 functionals agree on the sign. They span 0.42 eV, or 86% of r²SCAN+rVV10's value.", "in_r²SCAN+rVV10": {"geometry": {"about": "A bond here is a distance within 0.4 Å of the sum of two covalent radii, or 0.3 Å with H.", "binding": "No atom of it is within bonding distance of the surface, and it has no ordinary hydrogen bond.", "pair_that_comes_nearest_to_a_bond_ang": {"adsorbate Cl to surface Se": 3.63}, "height_of_its_lowest_Cl_over_the_outermost_Se_ang": 3.18, "its_most_changed_bonds_free_and_adsorbed_ang": {"W–Cl": [[2.225, 2.237], [2.237, 2.228], [2.31, 2.317], [2.234, 2.237]]}, "largest_move_in_the_slab_but_for_H_ang": {"Se": 0.0}, "shortest_distance_to_its_periodic_images_ang": 9.44}, "parts_of_the_energy_eV": {"straining_the_slab": 0.0, "straining_the_adsorbate": 0.0, "joining_the_two_in_those_shapes": -0.49}, "rVV10's_term_within_the_whole_eV": -0.36, "bader_charges_e": {"net_on_the_adsorbate's_atoms": -0.06}, "dipole_of_the_free_adsorbate_debye": 0.58, "shift_of_the_vacuum_level_on_adsorption_eV": -0.05, "moments_muB": {"free_adsorbate": 1.0, "clean_slab": 0.0, "slab_with_the_adsorbate": 1.0, "of_which_on_the_adsorbate_by_hirshfeld": 1.02}, "vibrations": {"about": "Harmonic and unscaled. The slab is fixed. Modes against the surface are rough, and those under 100 cm⁻¹ aren't listed.", "free_per_cm": [420, 410, 390, 362, 335, 188, 169, 166, 143, 108], "adsorbed_per_cm": [419, 405, 383, 354, 332, 188, 168, 167, 141, 114], "change_of_zero_point_energy_on_adsorption_eV": 0.01}, "structure": {"about": "In Å, from the slab's nearest atom, with z along the outward normal.", "cell_ang": [[13.2, 0.0, 0.0], [-6.6, 11.431, 0.0], [0.0, 0.0, 24.0]], "adsorbate": ["W 2.97 2.09 4.27", "Cl 4.75 1.07 3.21", "Cl 1.56 0.74 3.19", "Cl 1.18 3.13 5.29", "Cl 3.85 1.59 6.26", "Cl 3.44 3.99 3.19"], "nearest_atoms_of_the_slab": ["Se 0.00 0.00 0.00", "Se 3.30 5.72 0.00", "Se 3.30 0.00 0.00", "Se 4.95 2.86 0.00", "Se 1.65 2.86 0.00", "Se 6.60 0.00 0.00", "Se 1.65 -2.86 0.00", "Se 6.60 5.72 0.00", "W 3.30 3.81 -1.66", "W 1.65 0.95 -1.66"]}}, "orbital_levels_from_the_vacuum_eV": {"about": "A thin slab's edges differ from a thick crystal's, and may be those of either face. An empty level within 1.2 eV of the vacuum is left out.", "r²SCAN+rVV10": {"clean_slab_over_the_whole_zone": {"highest_filled": -5.35, "lowest_empty": -3.65}, "free_adsorbate": {"highest_filled": -5.87, "lowest_empty": -5.34}, "clean_slab_on_the_mesh": {"highest_filled": -5.4, "lowest_empty": -3.58}, "with_the_adsorbate_on_the_mesh": {"highest_filled": -5.35, "lowest_empty": -5.23, "shares_of_those_on_the_adsorbate": [0.0, 0.97]}}, "HSE06": {"clean_slab_over_the_whole_zone": {"highest_filled": -5.48, "lowest_empty": -3.44}, "free_adsorbate": {"highest_filled": -6.64, "lowest_empty": -5.09}, "clean_slab_on_the_mesh": {"highest_filled": -5.54, "lowest_empty": -3.36}, "with_the_adsorbate_on_the_mesh": {"highest_filled": -5.45, "lowest_empty": -4.98, "shares_of_those_on_the_adsorbate": [0.0, 0.98]}}}, "notes_on_the_results": {"doubts": ["With the adsorbate the slab has little or no gap in r²SCAN+rVV10, so the energy may depend more than usual on the cell, the mesh and the functional."]}, "runs_below": "They are those on the slab with its adsorbate, and any that ran out of memory. The references' had like inputs, and are left out with their warnings. The first steps were stopped after six on purpose, which the DFT code can call a failure.", "run_times": ["relaxations with a learned potential, and not DFT (54 atoms): 21 s on one shared H100.", "search for poses with the learned potential PET-MAD-S 1.6.0 and D3 (54 atoms): 433 s on 16 vCPUs (AMD EPYC).", "r²SCAN+rVV10 first steps from several poses in the DFT code, 3 runs (54 atoms): 1,028 to 2,273 s each on 8 vCPUs (AMD EPYC, Intel Xeon).", "r²SCAN+rVV10 relaxation, 5 runs (54 atoms): 157 to 1,944 s each on 8 vCPUs (AMD EPYC, Intel Xeon).", "run in the DFT code that needed more memory: 1,899 s on 8 vCPUs (Intel Xeon).", "r²SCAN+rVV10 forces at displaced structures, for vibrations, in the DFT code (54 atoms): 5,416 s on 16 vCPUs (Intel Xeon).", "r²SCAN+rVV10 single point, 2 runs (54 atoms): 637 to 1,905 s each on 16 vCPUs (Intel Xeon).", "rev-vdW-DF2 and RPBE single points (54 atoms): 445 s on 16 vCPUs (AMD EPYC).", "run in the DFT code that needed more memory: 2,229 s on 16 vCPUs (Intel Xeon).", "HSE06 single point (54 atoms): 2,801 s on 32 vCPUs (Intel Xeon).", "r²SCAN+rVV10 single point (54 atoms): 435 s on 32 vCPUs (Intel Xeon)."]}